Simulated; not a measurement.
{"material": "amorphous Sn₄₁In₃₄Ga₂₅ oxide", "family": "amorphous oxide semiconductors", "design": {"base": "Sn", "second": "In", "second_percent": 34, "third": "Ga", "third_percent": 25, "fourth": null, "fourth_percent": 0}, "nominal_atomic_percent": {"Ga": 9.24, "In": 12.57, "O": 63.03, "Sn": 15.16}, "method": "One cell of this glass, which learned potentials quenched from the melt and DFT then relaxed. One cell's values scatter about the glass's. Springs kept the hot anions from pairing. So fast a quench leaves more disorder than a real glass has, and the composition may really crystallise or unmix. VASP then calculated the cells in r²SCAN+rVV10 at one k-point, without spin. A cell counts as relaxed if no force is over 0.15 eV/Å. A learned potential proposes how the ions follow a strain or a field, and directions in which it slides are pinned. That can leave one cell's modulus a fifth too high. The moduli are Voigt's averages, an upper bound. Neighbours are counted within 1.32 times the cation's usual distance to its three nearest anions, and their means are over the cations. The mean bond length averages each kind of bond's median. The formation energy is from the elements' crystals and molecules, whose runs had their own cutoff and k-meshes, with no correction. The electrons' responses are plain r²SCAN's. The spectrum is of independent electrons on a finer mesh, with the empty bands raised by HSE06's shift. Tauc's line is fitted where α is 30,000 to 200,000 per cm, and no gap is given where it ends well below the cells' lowest transitions. The index is at 633 nm, from ε∞ in a finite field, with that spectrum's dispersion.", "check_against_measurements": {"summary": "Against measurements on dense films and bulk glasses of oxides and oxynitrides, this method's mean error, and its root-mean-square error in a change, were: density 1% low and 5% (45 cases); Young's modulus 18% low and 21% (29 cases); index 1% high and 3% (34 cases); dielectric constant κ 3% low and 37% (76 cases); Tauc gap 13% low and 23% (31 cases, and 1 with no value). Over amorphous materials of all sorts, they were 1% high and 2% for 50 bond lengths, and 1% high and 13% for 53 coordination numbers. No formation energy or thermal conductivity was compared.", "properties": {"density": {"bar": "met", "least_change_taken_as_resolved": "12%"}, "Young's modulus": {"bar": "missed, with an error in a change of 21% (23% among films), against a bar of 11% and 64% for predicting no change", "least_change_taken_as_resolved": "26%"}, "refractive index": {"bar": "missed, with an error in a change of 4.1% among films, against a bar of 3.5% and 19% for predicting no change", "least_change_taken_as_resolved": "7%"}, "dielectric constant κ": {"bar": "missed, with an error in a change of 37% (45% among films), against a bar of 15% and 90% for predicting no change", "least_change_taken_as_resolved": "57%"}, "mean bond length": {"bar": "missed, with an error in a change of 2.7% among films, against a bar of 2% and 22% for predicting no change", "least_change_taken_as_resolved": "4%"}, "mean coordination number": {"bar": "missed, with an error in a change of 13% (15% among films), against a bar of 10% and 69% for predicting no change", "least_change_taken_as_resolved": "17%"}}}, "atoms_in_the_cell": {"Ga": 9, "In": 13, "O": 63, "Sn": 15}, "density_g_per_cm3": 6.244, "youngs_modulus_gpa": 116.397, "mean_coordination": 5.378, "mean_bond_length_angstrom": 2.049, "formation_energy_ev_per_atom": -1.83, "bulk_modulus_gpa": 111.397, "shear_modulus_gpa": 43.895, "failures": [], "structure_from_the_learned_potential": {"cubic_cell_side_angstrom": 10.947, "positions_angstrom": {"Ga": [[4.209, 2.904, 5.366], [2.249, 2.593, 2.528], [10.7, 0.031, 2.617], [9.681, 10.742, 10.761], [0.081, 6.232, 6.906], [1.737, 8.504, 6.955], [6.063, 0.151, 3.601], [10.651, 8.242, 9.343], [10.561, 1.657, 8.217]], "In": [[7.88, 8.85, 2.319], [5.179, 5.654, 5.395], [4.383, 0.689, 8.194], [7.438, 8.223, 5.585], [7.674, 10.0, 8.334], [2.233, 6.802, 3.995], [4.457, 7.654, 1.878], [9.645, 6.294, 3.533], [1.627, 1.207, 10.482], [0.099, 8.019, 1.284], [4.292, 9.439, 5.257], [4.796, 4.186, 2.295], [10.735, 3.61, 4.864]], "O": [[2.667, 1.204, 1.358], [7.029, 1.186, 4.749], [0.045, 6.617, 10.347], [10.858, 0.8, 6.525], [9.525, 3.106, 8.976], [3.29, 8.571, 3.535], [9.124, 9.246, 9.669], [9.581, 10.93, 3.973], [1.552, 0.869, 3.717], [2.236, 9.941, 5.965], [4.908, 9.837, 7.221], [4.893, 8.452, 9.961], [1.393, 2.274, 8.651], [6.216, 9.276, 4.228], [3.671, 4.425, 6.341], [5.461, 5.165, 0.381], [1.676, 6.974, 5.933], [2.783, 8.094, 8.4], [8.344, 9.87, 6.389], [3.508, 3.148, 3.711], [10.792, 1.276, 1.151], [7.981, 6.071, 9.946], [6.375, 0.638, 8.703], [1.004, 9.626, 2.385], [10.485, 5.585, 5.298], [8.247, 0.941, 10.572], [7.177, 6.14, 5.923], [5.835, 2.24, 2.532], [6.455, 7.492, 1.601], [0.409, 4.058, 0.068], [6.279, 2.679, 10.536], [9.269, 4.278, 3.273], [10.886, 0.404, 9.548], [0.933, 9.052, 10.529], [1.428, 2.966, 5.975], [9.391, 5.876, 7.899], [4.11, 2.777, 8.59], [9.603, 9.764, 1.396], [4.566, 7.497, 6.079], [2.916, 4.004, 1.312], [2.727, 7.107, 0.645], [6.803, 4.806, 2.693], [8.772, 8.051, 4.034], [3.77, 9.541, 1.126], [8.456, 2.095, 2.291], [3.632, 1.396, 6.269], [4.147, 6.003, 3.425], [6.826, 3.946, 8.31], [0.038, 8.069, 7.571], [9.04, 6.98, 1.574], [8.722, 1.078, 7.738], [0.676, 6.549, 2.666], [8.803, 4.244, 0.453], [8.939, 2.716, 5.336], [5.875, 3.688, 5.021], [4.232, 0.148, 3.865], [0.787, 5.001, 8.09], [6.723, 10.635, 1.918], [3.095, 4.91, 9.487], [0.627, 3.321, 2.937], [2.995, 10.863, 9.543], [6.963, 8.042, 7.81], [5.366, 5.951, 8.328]], "Sn": [[7.631, 2.236, 9.003], [2.986, 8.958, 10.285], [8.875, 0.692, 5.648], [7.476, 3.122, 3.844], [1.719, 0.942, 5.713], [5.11, 4.263, 9.545], [9.897, 4.967, 9.706], [2.382, 3.817, 7.802], [2.799, 10.465, 2.597], [7.394, 5.966, 7.974], [1.978, 5.327, 0.136], [10.058, 3.195, 1.614], [4.854, 7.936, 8.063], [6.965, 1.496, 1.064], [7.412, 5.784, 0.938]]}}, "structure_relaxed_by_dft": {"cubic_cell_side_angstrom": 10.929, "positions_angstrom": {"Ga": [[4.207, 2.889, 5.365], [2.243, 2.569, 2.523], [10.669, 0.025, 2.622], [9.669, 10.742, 10.75], [0.091, 6.232, 6.889], [1.752, 8.491, 6.948], [6.03, 0.19, 3.553], [10.627, 8.258, 9.322], [10.54, 1.654, 8.19]], "In": [[7.854, 8.859, 2.337], [5.167, 5.64, 5.389], [4.377, 0.692, 8.197], [7.397, 8.204, 5.57], [7.622, 9.978, 8.335], [2.208, 6.77, 3.985], [4.458, 7.633, 1.903], [9.625, 6.276, 3.518], [1.622, 1.207, 10.458], [0.079, 7.997, 1.27], [4.3, 9.44, 5.252], [4.789, 4.172, 2.294], [10.722, 3.595, 4.864]], "O": [[2.65, 1.171, 1.352], [7.009, 1.183, 4.742], [0.038, 6.62, 10.321], [10.832, 0.804, 6.496], [9.512, 3.118, 8.935], [3.269, 8.548, 3.558], [9.091, 9.245, 9.654], [9.517, 10.888, 3.959], [1.519, 0.851, 3.713], [2.251, 9.94, 5.971], [4.948, 9.835, 7.214], [4.923, 8.473, 9.946], [1.396, 2.271, 8.632], [6.208, 9.271, 4.178], [3.672, 4.423, 6.341], [5.44, 5.173, 0.385], [1.727, 6.944, 5.947], [2.801, 8.077, 8.399], [8.299, 9.846, 6.387], [3.502, 3.134, 3.708], [10.764, 1.261, 1.14], [7.955, 6.046, 9.916], [6.356, 0.645, 8.75], [0.982, 9.574, 2.405], [10.534, 5.589, 5.255], [8.265, 1.001, 10.56], [7.179, 6.108, 5.897], [5.806, 2.209, 2.528], [6.452, 7.482, 1.609], [0.409, 4.052, 0.075], [6.263, 2.714, 10.522], [9.249, 4.264, 3.273], [10.88, 0.387, 9.508], [0.945, 9.047, 10.52], [1.44, 2.967, 5.969], [9.381, 5.885, 7.87], [4.098, 2.779, 8.585], [9.572, 9.743, 1.397], [4.616, 7.504, 6.061], [2.915, 3.975, 1.302], [2.746, 7.096, 0.644], [6.793, 4.782, 2.683], [8.754, 8.027, 4.037], [3.775, 9.518, 1.141], [8.427, 2.095, 2.281], [3.634, 1.379, 6.271], [4.138, 5.984, 3.42], [6.806, 3.935, 8.267], [0.04, 8.079, 7.545], [9.026, 6.961, 1.565], [8.69, 1.077, 7.721], [0.685, 6.5, 2.622], [8.785, 4.227, 0.436], [8.926, 2.705, 5.337], [5.876, 3.675, 5.022], [4.201, 0.159, 3.858], [0.779, 4.995, 8.089], [6.699, 10.622, 1.87], [3.082, 4.915, 9.484], [0.618, 3.296, 2.931], [2.992, 10.842, 9.537], [6.968, 8.008, 7.804], [5.349, 5.942, 8.314]], "Sn": [[7.62, 2.249, 8.984], [3.001, 8.94, 10.281], [8.841, 0.679, 5.645], [7.472, 3.117, 3.848], [1.718, 0.945, 5.705], [5.094, 4.269, 9.532], [9.894, 4.966, 9.677], [2.379, 3.822, 7.797], [2.775, 10.419, 2.605], [7.385, 5.944, 7.945], [1.974, 5.321, 0.16], [10.034, 3.187, 1.608], [4.868, 7.928, 8.055], [6.941, 1.505, 1.044], [7.395, 5.777, 0.93]]}}, "run_times": ["melt and quench on the learned potential PET-MAD-S 1.6 (with VASP's single points, to correct its pressure), 6 runs (100 to 103 atoms): 2,079 to 7,450 s each on 16 vCPUs (AMD EPYC, Intel Xeon).", "r²SCAN+rVV10 relaxation in VASP, 6 runs (100 to 103 atoms): 1,821 to 7,143 s each on 16 vCPUs (AMD EPYC, Intel Xeon).", "r²SCAN response to a field in VASP, 4 runs (100 to 103 atoms): 1,349 to 3,779 s each on 16 vCPUs (AMD EPYC, Intel Xeon).", "r²SCAN+rVV10 force constants in VASP, 4 runs (100 to 103 atoms): 1,293 to 2,364 s each on 16 vCPUs (AMD EPYC, Intel Xeon).", "r²SCAN+rVV10 elastic constants in VASP, 6 runs (100 to 103 atoms): 2,759 to 3,954 s each on 16 vCPUs (AMD EPYC, Intel Xeon).", "HSE06 levels in VASP, 4 runs (100 to 103 atoms): 287 to 411 s each on 16 vCPUs (AMD EPYC).", "r²SCAN optical spectrum in VASP, 4 runs (100 to 103 atoms): 1,169 to 1,876 s each on 16 vCPUs (AMD EPYC, Intel Xeon)."]}